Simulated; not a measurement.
{"formula": "La12Fe2In3", "space_group": "I4/mmm", "property": "electric field gradients and quadrupole couplings", "method": {"name": "r²SCAN", "program": "dft", "known_error": "In our tests on 74 crystals, none a known magnet or with a U, 83 quadrupole couplings lay typically 10% from the measured ones, but small ones can be far off, and in four salts with nearly degenerate d orbitals Fe's Mössbauer splittings were mostly 1.6 to 3 times too large."}, "notes": ["The gradients are for atoms at rest. Vzz is the tensor's principal value of largest size. A coupling is the size of eQVzz/h, for the isotope's tabulated quadrupole moment Q (Stone, IAEA, INDC(NDS)-0833, 2021). A site's number counts its element's sites in the structure's order.", "Spin–orbit coupling is left out, which can move the gradients at and beside In. In our tests it moved some heavy elements' by next to nothing, and Bi's in Bi₂Se₃ by over half.", "The gradients are those of the magnetic state, whose order, uneven filling of the orbitals or slight distortion can give a site a gradient or an asymmetry that the structure's symmetry forbids. Where it makes a site's atoms differ, the largest is given. An NQR line leaves out the hyperfine field of that order, which would split it.", "The remaining notes are on the crystal's structure and ground state.", "r²SCAN puts the magnetic metals Cr, Fe and Co too low in energy beside many of their compounds, so one that has been made can seem unstable, most of all where that element is among its competing phases.", "r²SCAN can give a metal moments that are too large, or that the real one lacks, and can choose the wrong order."], "caution": "Some of these results are doubtful; see the notes after them.", "structure": {"cell": {"a": 9.977, "c": 11.031}, "sites": [["La", "8h", 0.3012, 0.3012, 0], ["La", "16n", 0, 0.2474, 0.2073], ["Fe", "4e", 0, 0, 0.392], ["In", "2a", 0, 0, 0], ["In", "4c", 0, 0.5, 0]], "relaxed_in": "r²SCAN", "starting_structure": "a guess, made by putting other elements into another crystal's structure, and relaxing or resizing it with learned potentials"}, "values": {"sites": {"La1": {"Vzz_1e21_V_per_m2": 6.83, "asymmetry": 0.43, "isotope": "139La", "quadrupole_coupling_size_MHz": 34.0, "highest_NQR_line_MHz": 7.15}, "La2": {"Vzz_1e21_V_per_m2": 12.0, "asymmetry": 0.94, "isotope": "139La", "quadrupole_coupling_size_MHz": 59.8, "highest_NQR_line_MHz": 11.6}, "Fe": {"Vzz_1e21_V_per_m2": -3.81, "asymmetry": 0.0}, "In1": {"Vzz_1e21_V_per_m2": -8.3, "asymmetry": 0.0, "Vzz_axis": "along c", "isotope": "115In", "quadrupole_coupling_size_MHz": 155, "highest_NQR_line_MHz": 25.8}, "In2": {"Vzz_1e21_V_per_m2": 4.64, "asymmetry": 0.96, "Vzz_axis": "along c", "isotope": "115In", "quadrupole_coupling_size_MHz": 86.6, "highest_NQR_line_MHz": 13.3}}}, "ground_state": {"method": "r²SCAN", "program": "dft", "energy_above_hull_meV_per_atom": 67, "magnetic_order": "antiferromagnetic"}, "notes_on_the_results": {"notes": ["By Löwdin's projections, In1's p orbital along the axis of Vzz holds 0.80 electrons, and the two across it 0.77 each on average; In2's p orbital along the axis of Vzz holds 0.81 electrons, and the two across it 0.84 each on average. These counts move charge from anions to cations, so they compare only between sites with like neighbours, and to about 0.03 electron. In our tests an imbalance of under 0.2 electron followed the gradient poorly.", "At La1, La2 and Fe, a coarser mesh of k-points may change the gradient by up to a quarter, or by 0.04 × 10²¹ V/m² where it is small.", "Where the asymmetry is near 1, Vzz's sign and axis say little."]}, "run_times": {"this_property": ["r²SCAN single point with electric field gradients, 2 runs (34 atoms, spin-polarised): 81 s (54 k-points) and 2.3 min (96 k-points) on 16 vCPUs (AMD EPYC).", "r²SCAN single point (34 atoms, 5×5×5 k-mesh, spin-polarised): 2.7 min on 16 vCPUs (AMD EPYC).", "Together these used 1.7 vCPU-hours."]}}